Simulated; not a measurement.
{"formula": "Y7Sc", "space_group": "Fm-3m", "property": "magnetic moments under pressure", "method": {"name": "r²SCAN, from cells of slightly less and more volume with the shape and atoms relaxed, at 0 K", "program": "dft", "known_error": "In our tests of r²SCAN on three strongly magnetic metals, the net moment's fall with pressure was within 12% of the measured one in two of them, but three times too small in YFe₂, and in 29 crystals whose d ln m/d ln V was 1 or more, another meta-GGA found no magnetic order in half, and typically differed by a factor of two in the rest."}, "caution": "The crystal's structure or ground state is in some doubt; see the notes after the results.", "structure": {"cell": {"a": 10.166}, "sites": [["Y", "4a", 0, 0, 0], ["Y", "24d", 0, 0.25, 0.25], ["Sc", "4b", 0.5, 0.5, 0.5]], "relaxed_in": "r²SCAN", "starting_structure": "a calculated one from the Alexandria database"}, "values": {"log_moment_slope_with_log_volume": 0.98, "hydrostatic_bulk_modulus_GPa": 38.3}, "ground_state": {"method": "r²SCAN", "program": "dft", "energy_above_hull_meV_per_atom": 76, "magnetic_order": "antiferromagnetic"}, "notes_on_the_results": {"notes": ["With 2% less and more volume (steps of 0.02 in ln V), and the shape and atoms relaxed, in the same magnetic order, the pressure changes by +0.78 and −0.75 GPa, which is a bulk modulus of 38.3 GPa.", "The integral of the spin density's size, which is 0.83 μB per atom, changes by −2.20% when squeezed and by +1.73% when stretched, so d ln m/d ln V is 0.98.", "The remaining notes are on the crystal's structure and ground state.", "Only some starts reach its moments, and DFT often gives such a metal moments that the real one lacks, so this one's may not be real.", "In its magnetic order, a distortion strains the crystal by up to 0.2%, which is averaged out in the structure that is given."]}, "run_times": {"this_property": ["r²SCAN relaxation in a fixed cell, 5 runs (16 atoms, 196 k-points, spin-polarised, 1 step): 44 to 74 s each on 16 vCPUs (AMD EPYC), summing to 4.7 min."]}}